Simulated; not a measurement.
{"formula": "C12H9BrN2", "space_group": "P-1", "property": "relaxed structure and formation energy", "method": {"name": "r²SCAN+rVV10", "program": "dft", "known_error": "On molecular and organic crystals with hydrogen in our tests, none with a Hubbard U, it put 14 formation energies 0.1 eV per atom below their measured enthalpies, and made volumes 5% too small, on average. Its competing phases and elements may have used any of our builds. Put on one zero, their energies agreed within 0.13 meV per atom in nine of ten, but about one magnetic run in fifty ended in another state."}, "notes": ["The hull is built from a list of measured and predicted phases of these elements, in the same method. Most of those were relaxed by a learned potential and then loosely by DFT, which in a few left the potential's cell as it was.", "The formation energy leaves out zero-point energy, which matters with so much hydrogen, and in our tests those of compounds rich in N–H bonds lay 0.06 to 0.19 eV per atom below their measured enthalpies.", "The cohesive energy is relative to free atoms, and not to free molecules.", "An organic compound can lie far above the hull and still keep, since its bonds change only over high barriers.", "The groups are judged by their atoms' distances, and leave out bonds to metals.", "A label such as C1 counts that element's sites, in the structure's order.", "The formation energy is relative to graphite, H₂ molecules, N₂ molecules and solid Br₂.", "Our list of phases has no other structure of this formula, so none was compared.", "In a crystal of molecules, the gap in r²SCAN+rVV10 was typically 35 to 45% narrower than by G₀W₀ in our tests."], "structure": {"cell": {"a": 4.953, "b": 9.426, "c": 11.452, "alpha": 76.83, "beta": 78.45, "gamma": 78.11}, "sites": [["C", "2i", 0.0491, 0.2579, 0.3491], ["C", "2i", 0.0665, 0.7861, 0.064], ["C", "2i", 0.0886, 0.2885, 0.128], ["C", "2i", 0.1002, 0.8114, 0.851], ["C", "2i", 0.1253, 0.3093, 0.9232], ["C", "2i", 0.1174, 0.2899, 0.4527], ["C", "2i", 0.1318, 0.8444, 0.6383], ["C", "2i", 0.1599, 0.3283, 0.2308], ["C", "2i", 0.1822, 0.8477, 0.949], ["C", "2i", 0.2849, 0.3943, 0.4384], ["C", "2i", 0.3304, 0.4343, 0.2188], ["C", "2i", 0.3865, 0.468, 0.3218], ["H", "2i", 0.0336, 0.2337, 0.5423], ["H", "2i", 0.121, 0.8102, 0.1438], ["H", "2i", 0.2212, 0.3559, 0.8327], ["H", "2i", 0.2232, 0.8991, 0.5493], ["H", "2i", 0.3302, 0.9232, 0.9321], ["H", "2i", 0.3337, 0.9521, 0.7207], ["H", "2i", 0.3374, 0.4191, 0.518], ["H", "2i", 0.4143, 0.4889, 0.1287], ["H", "2i", 0.508, 0.5544, 0.3131], ["N", "2i", 0.2006, 0.3473, 0.0146], ["N", "2i", 0.2035, 0.8725, 0.7336], ["Br", "2i", 0.4264, 0.8787, 0.3049]], "relaxed_in": "r²SCAN+rVV10", "before_relaxation": {"source": "a measured one from the Crystallography Open Database", "space_group": "P-1", "cell": {"a": 5.142, "b": 9.605, "c": 11.401, "alpha": 76.63, "beta": 79.23, "gamma": 80.03}, "sites": [["C", "2i", 0.0453, 0.2596, 0.3442], ["C", "2i", 0.0759, 0.7909, 0.0667], ["C", "2i", 0.0815, 0.283, 0.1237], ["C", "2i", 0.1073, 0.8119, 0.8541], ["C", "2i", 0.1105, 0.3016, 0.9202], ["C", "2i", 0.113, 0.2943, 0.4454], ["C", "2i", 0.1345, 0.8395, 0.642], ["C", "2i", 0.1547, 0.3244, 0.2247], ["C", "2i", 0.1913, 0.8509, 0.9513], ["C", "2i", 0.2818, 0.3924, 0.43], ["C", "2i", 0.3267, 0.4263, 0.2123], ["C", "2i", 0.38, 0.4599, 0.3145], ["H", "2i", 0.0421, 0.2501, 0.5235], ["H", "2i", 0.1226, 0.8122, 0.1349], ["H", "2i", 0.1858, 0.3391, 0.8408], ["H", "2i", 0.2051, 0.8835, 0.5637], ["H", "2i", 0.3176, 0.9137, 0.9382], ["H", "2i", 0.3184, 0.9327, 0.722], ["H", "2i", 0.3313, 0.4141, 0.4974], ["H", "2i", 0.404, 0.4708, 0.1354], ["H", "2i", 0.4873, 0.5315, 0.3054], ["N", "2i", 0.1928, 0.3423, 0.0083], ["N", "2i", 0.2062, 0.872, 0.735], ["Br", "2i", 0.416, 0.8867, 0.3095]]}}, "values": {"formation_energy_eV_per_atom": -0.036, "energy_above_hull_meV_per_atom": 202, "cohesive_energy_eV_per_atom": 5.23, "band_gap_eV": 2.27, "gap_is_direct": false, "least_direct_gap_eV": 2.28, "density_g_per_cm3": 1.72, "volume_Å3_per_atom": 10.47, "magnetic_order": "none", "covalent_groups_of_non_metals_per_formula_unit": {"C12H9N2": 1}, "dimensions_of_bonding": 0, "is_polar": false, "nearest_neighbours_Å": {"H–N": 1.05, "C–H": 1.08, "C–N": 1.31, "C–C": 1.37, "H–Br": 2.11}, "neighbours": {"C1 and C8": "3 C at 1.40 to 1.44 Å", "C2, C6, C9, C10, C11 and C12": "1 H at 1.08 to 1.09 Å and 2 C at 1.37 to 1.41 Å (C–C–C 118 to 121°)", "C3 and C4": "1 N at 1.35 to 1.38 Å and 2 C at 1.40 to 1.44 Å", "C5 and C7": "1 H at 1.08 to 1.09 Å, 1 N at 1.31 to 1.32 Å and 1 C at 1.40 to 1.41 Å (N–C–C 121 to 125°)", "H1, H2, H3, H4, H5, H7, H8 and H9": "1 C at 1.08 to 1.09 Å", "H6": "1 N at 1.05 Å, facing 1 Br at 2.11 Å (N–H···Br 177°)", "N1": "2 C at 1.32 and 1.35 Å (118° apart)", "N2": "1 H at 1.05 Å and 2 C at 1.31 and 1.38 Å (C–N–C 123°)", "Br": "1 H at 2.11 Å"}, "lowest_mixture_of_other_formulas": [{"formula": "C", "share_of_atoms": 0.479}, {"formula": "NH4Br", "space_group": "P-43m", "share_of_atoms": 0.25, "formation_energy_eV_per_atom": -0.6, "structure_is_from": "the Materials Project"}, {"formula": "NH3", "space_group": "P2_13", "share_of_atoms": 0.167, "formation_energy_eV_per_atom": -0.365, "structure_is_from": "the Materials Project"}, {"formula": "CH4", "space_group": "I-43m", "share_of_atoms": 0.104, "formation_energy_eV_per_atom": -0.258, "structure_is_from": "the Materials Project"}], "energy_above_that_mixture_meV_per_atom": 202}, "measured": ["Measured at an unlisted temperature: a = 5.142 Å, b = 9.605 Å, c = 11.401 Å, α = 76.63°, β = 79.23° and γ = 80.03° (Marciniak et al., Acta Crystallographica E, 2002; COD 2201135). The relaxed volume is 5.7% smaller. In the measured cell, the relaxed fractional coordinates put every atom but H within 0.14 Å of its measured place, and every H within 0.30 Å. A measured place of H is often rough, above all where it was found with X-rays, which hardly see H and put it too near the atom that it is bonded to.", "Measured: volume 10.86 Å³/atom (293 K, diffraction).", "Measured: volume 11.11 Å³/atom (293 K, diffraction)."], "notes_on_the_results": {"notes": ["DFT reaches this structure both by itself and after a learned potential has taken the relaxation's first steps. No distortion of lower symmetry was looked for, except any that an order of spins or orbitals brings, so the crystal may be unstable against one.", "Its volume ends 6% smaller than in the measured structure from which it began. The calculation leaves out thermal and zero-point expansion.", "The strongest bonds, judged by their lengths, form separate C₁₂H₉N₂ groups and single Br atoms, and the shortest contact between those is H–H at 2.06 Å. That joins two of one kind of part, and not parts of different kinds. Between atoms other than H it is N–N at 3.13 Å.", "No moments survive from a start with parallel spins.", "The band gap is indirect, from the zone-boundary point k = (0.5, 0.5, 0) to a point near k = (0.53, 0.19, 0.25). At their nearest, the two edges' k-points lie 0.28 Å⁻¹ apart. The least direct gap lies at the zone-boundary point k = (0.5, 0.5, 0). Here k is in the reciprocal axes of the conventional cell."]}, "run_times": {"relaxation_and_ground_state": ["The learned potential PET-MAD, first guess at the structure, which DFT may not use (48 atoms): 29 s on 4 vCPUs (Intel Xeon).", "r²SCAN+rVV10 single point, 2 runs (48 atoms, 20 k-points, spin-polarised): 13 to 19 s each on 16 vCPUs (Intel Xeon).", "r²SCAN+rVV10 relaxation, 5 runs (48 atoms): from 10 s (20 k-points, 2 steps) to 30 s (96 k-points, 2 steps) on 16 vCPUs, summing to 99 s.", "r²SCAN+rVV10 single point with band energies, 3 runs (48 atoms, 20 k-points): from 15 s (bands at 47 k-points) to 45 s (bands at 108 k-points) on 16 vCPUs (Intel Xeon), summing to 76 s.", "Together these used 57 vCPU-minutes."]}}